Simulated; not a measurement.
{"formula": "Ti2Co3Ga2", "space_group": "R-3m", "property": "relaxed structure and formation energy", "method": {"name": "r²SCAN", "program": "dft", "known_error": "On magnetic metals in our tests, it missed measured formation enthalpies by 0.08 eV per atom and volumes by 2% on average. Its competing phases and elements may have used any of our builds. Put on one zero, their energies agreed within 0.13 meV per atom in nine of ten, but about one magnetic run in fifty ended in another state."}, "notes": ["A learned potential took the relaxation's first steps, and DFT finished it. No distortion of lower symmetry was looked for, except any that an order of spins or orbitals brings, so the crystal may be unstable against one.", "The hull is built from a list of measured and predicted phases of these elements, in the same method. Most of those were relaxed by a learned potential and then loosely by DFT, which in a few left the potential's cell as it was.", "In our tests the cohesive energies of 22 transition metals missed by 0.4 eV per atom on average, and a compound carries its elements' errors in proportion.", "The states at the Fermi level are averaged over about 0.1 eV.", "A label such as Co1 counts that element's sites, in the structure's order.", "The formation energy is relative to ω-Ti (lower in r²SCAN than its usual form), ferromagnetic fcc Co (lower in r²SCAN than its usual form) and α-Ga.", "Our list of phases has no other structure of this formula, so none was compared.", "r²SCAN puts the magnetic metals Cr, Fe and Co too low in energy beside many of their compounds, so one that has been made can seem unstable, most of all where that element is among its competing phases. In our tests, the formation energies of CoSb, Co₂P, Zr₂Co, HfCo₂, FeGe, FeSi and Cr₃Si lay about 0.1 to 0.2 eV per atom above measured ones, but those of Pt's alloys with Cr or Fe (CrPt₃, FePt, FePt₃ and Fe₃Pt) lay about as far below.", "r²SCAN can give a metal moments that are too large, or that the real one lacks, and can choose the wrong order."], "values": {"formation_energy_eV_per_atom": -0.35, "energy_above_hull_meV_per_atom": 161, "cohesive_energy_eV_per_atom": 4.53, "band_gap_eV": 0.0, "states_at_fermi_level_per_eV_per_atom": 0.3, "unenhanced_sommerfeld_coefficient_mJ_per_K2_per_mol_of_atoms": 0.71, "density_g_per_cm3": 7.29, "volume_Å3_per_atom": 13.4, "magnetic_order": "antiferromagnetic", "kind_of_order_is_decided_in_this_method": true, "net_moment_μB_per_formula_unit": 0.0, "dimensions_of_bonding": 3, "is_polar": false, "nearest_neighbours_Å": {"Co–Ga": 2.42, "Ti–Co": 2.42}, "neighbours": {"Ti": "7 Co (1 at 2.42, 3 at 2.44 and 3 at 2.58 Å), 3 Ga at 2.82 Å and 3 Ti at 3.07 Å", "Co1": "2 Ga at 2.46 Å, 6 Ti at 2.58 Å and 6 Co at 2.80 Å", "Co2": "4 Ga (1 at 2.42 and 3 at 2.59 Å), 4 Ti (1 at 2.42 and 3 at 2.44 Å) and 3 Co at 2.80 Å", "Ga": "5 Co (1 at 2.42, 1 at 2.46 and 3 at 2.59 Å), 3 Ga at 2.77 Å and 3 Ti at 2.82 Å"}, "lowest_mixture_of_other_formulas": [{"formula": "Co2TiGa", "space_group": "Fm-3m", "share_of_atoms": 0.857, "formation_energy_eV_per_atom": -0.509, "structure_is_from": "the Materials Project"}, {"formula": "TiGa", "space_group": "P4/mmm", "share_of_atoms": 0.143, "formation_energy_eV_per_atom": -0.527, "structure_is_from": "the Materials Project"}], "energy_above_that_mixture_meV_per_atom": 161}, "structure": {"cell": {"a": 4.135, "c": 19.005}, "sites": [["Ti", "6c", 0, 0, 0.3843], ["Co", "3a", 0, 0, 0], ["Co", "6c", 0, 0, 0.2568], ["Ga", "6c", 0, 0, 0.1295]], "relaxed_in": "r²SCAN", "before_relaxation": {"source": "a calculated one from the Alexandria database", "space_group": "R-3m", "cell": {"a": 4.149, "c": 19.236}, "sites": [["Ti", "6c", 0, 0, 0.3839], ["Co", "3a", 0, 0, 0], ["Co", "6c", 0, 0, 0.2572], ["Ga", "6c", 0, 0, 0.1297]]}}, "run_times": {"relaxation_and_ground_state": ["The learned potential PET-OMat, first guess at the structure, which DFT may not use (7 atoms): 9 s on 4 vCPUs (AMD EPYC).", "r²SCAN single point, 10 runs: from 13 s (7 atoms, 108 k-points, spin-polarised) to 47 s (14 atoms, 196 k-points, spin-polarised, light settings) on 4 vCPUs (Intel Xeon), summing to 4.9 min.", "r²SCAN single point, 6 runs (spin-polarised): from 13 s to 28 s (both of those: 14 atoms, 196 k-points, light settings) on 16 vCPUs, summing to 1.9 min.", "r²SCAN relaxation (7 atoms, 500 k-points, 5 steps): 20 s on 4 vCPUs (Intel Xeon).", "r²SCAN relaxation, 3 runs (spin-polarised, 6 steps): from 12 s (14 atoms, 256 k-points) to 19 s (7 atoms, 500 k-points) on 16 vCPUs, summing to 44 s.", "r²SCAN single point with band energies (14 atoms, 675 k-points, bands at 144 k-points, spin-polarised): 20 s on 16 vCPUs (AMD EPYC).", "Together these used 68 vCPU-minutes."]}}